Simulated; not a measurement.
{"formula": "TiPdSb", "space_group": "P-62m", "property": "Mössbauer parameters", "of": {"nucleus": "121Sb"}, "method": {"name": "r²SCAN", "program": "dft", "known_error": "In our tests its isomer shifts missed 16 measured ones by 0.5 mm/s on average, and its quadrupole couplings missed 83 measured ones of various elements, three of them Sb's, by 10% in the median."}, "notes": ["The parameters are for atoms at rest. Velocities are for the γ ray of 37.13 keV. The coupling is eQVzz, for the ground level's tabulated quadrupole moment Q of −543 mb (Stone, IAEA, INDC(NDS)-0833, 2021). A site's number counts its element's sites in the structure's order.", "The hyperfine field rests on the calculated magnetic order, leaves out its orbital and dipolar parts, and isn't given as a value. At Sb in Pd₂MnSb it was 15% too large (Phys. Rev. C 13, OSTI 7362589).", "The isomer shift is against InSb, from the density at the nucleus by a straight line that is fitted to the measured shifts of 16 sites. In our tests that line put InSb itself at +0.47 mm/s, and not at zero. How well it ranks similar crystals hasn't been tested.", "Spin–orbit coupling is left out, which can move the gradients at and beside Sb. In our tests it moved some heavy elements' by next to nothing, and Bi's in Bi₂Se₃ by over half.", "The gradients are those of the magnetic state, whose order, uneven filling of the orbitals or slight distortion can give a site a gradient or an asymmetry that the structure's symmetry forbids.", "The remaining notes are on the crystal's structure and ground state.", "r²SCAN can give a metal moments that are too large, or that the real one lacks, and can choose the wrong order."], "caution": "The crystal's structure or ground state is in some doubt; see the notes after the results.", "structure": {"cell": {"a": 6.813, "c": 4.136}, "sites": [["Ti", "3f", 0.4217, 0, 0], ["Pd", "3g", 0.7485, 0, 0.5], ["Sb", "1a", 0, 0, 0], ["Sb", "2d", "1/3", "2/3", 0.5]], "relaxed_in": "r²SCAN", "starting_structure": "a guess, made by putting other elements into a known structure and scaling its cell"}, "values": {"sites": {"Sb1": {"isomer_shift_mm_per_s": 2.48, "quadrupole_coupling_mm_per_s": -0.58, "Vzz_1e21_V_per_m2": 1.33, "asymmetry": 0, "Vzz_axis": "along c", "contact_hyperfine_field_T": null}, "Sb2": {"isomer_shift_mm_per_s": 2.53, "quadrupole_coupling_mm_per_s": 3.29, "Vzz_1e21_V_per_m2": -7.51, "asymmetry": 0, "Vzz_axis": "along c", "contact_hyperfine_field_T": null}}, "mean_isomer_shift_mm_per_s": 2.51}, "ground_state": {"method": "r²SCAN", "program": "dft", "energy_above_hull_meV_per_atom": 65, "magnetic_order": "antiferromagnetic"}, "notes_on_the_results": {"notes": ["At Sb1 the calculation gives a contact hyperfine field of size 7.2 T.", "At Sb2 the calculation gives a contact hyperfine field of zero.", "By Löwdin's projections, Sb1's valence shell holds 1.53 s and 3.79 p electrons, of which the p orbital along the axis of Vzz holds 1.26 electrons, and the two across it 1.27 each on average; Sb2's valence shell holds 1.53 s and 3.85 p electrons, of which the p orbital along the axis of Vzz holds 1.34 electrons, and the two across it 1.26 each on average. These counts move charge from anions to cations, so they compare only between sites with like neighbours, and to about 0.03 electron. In our tests an imbalance of under 0.2 electron followed the gradient poorly. In a few test crystals an s electron was worth about −19 mm/s of shift, and a p electron +1.", "The remaining notes are on the crystal's structure and ground state.", "The ground state's bands, in r²SCAN, touch or overlap only slightly, and that functional can close a real gap."]}, "run_times": {"this_property": ["r²SCAN single point with electric field gradients, 2 runs (18 atoms, spin-polarised): 47 s (384 k-points) and 70 s (800 k-points) on 16 vCPUs (AMD EPYC).", "r²SCAN single point (18 atoms, 384 k-points, spin-polarised): 54 s on 16 vCPUs (AMD EPYC).", "Together these used 46 vCPU-minutes."]}}